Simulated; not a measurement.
{"property": "hyperfine couplings of a paramagnetic defect, as ESR and ENDOR would see them", "host": "wurtzite AlN", "formula": "AlN", "defect": "Cr on a site of Al", "symbol": "Cr_Al", "charge": -2, "spin_S": "5/2", "method": "Every coupling is calculated by DFT, and not measured, in the plane-wave PAW program VASP 6.6.1 (a patched build), with the tensors as in Szász, Hornos, Marsman and Gali (Phys. Rev. B 88, 075202). Each is under its method's name: the screened hybrid HSE06; DD-PBE0, an unscreened hybrid with a share of 1/ε∞ = 0.236 of exact exchange (with ε∞ from r²SCAN in our DFT code); the meta-GGA r²SCAN; or the GGA PBEsol. With less exact exchange a trapped carrier tends to spread further. The cell has 160 sites, on r²SCAN's lattice from our DFT code, with the Γ point alone, a cutoff of 400 eV and the PAW files Al_GW, Cr_pv and N. The starting structure and the spin came from an earlier search over sites, shapes and spins, in r²SCAN and HSE06 in our DFT code. HSE06 relaxed it at that spin, aiming at forces under 0.05 eV/Å. Each method was then made self-consistent at that one structure and spin, from HSE06's orbitals. To show the one k-point's error, which is probably smaller in the hybrids, PBEsol was also run on a 2×2×2 Monkhorst–Pack mesh. The contact term includes VASP's perturbative term for the core's polarisation at Cr and N, which VASP finds with a GGA's potential in every method. It leaves out the frozen core's polarisation at Al. No zero-field splitting is given, since this method can't give one for spins on heavier atoms or on separate anions. The calculation is scalar-relativistic, with no spin–orbit coupling, and so has no g shift and no orbital term. It has no vibrations either. Nuclear spins, moments and abundances are from EasySpin's table, after Stone (IAEA INDC(NDS)-0658 and 0650).", "lab_check": "For transition-metal guests' own nuclei, the method missed its check against 28 measured couplings: HSE06's median error in a coupling's size was 39%, with 8 within 30%. DD-PBE0's was 39%, r²SCAN's 51% and PBEsol's 48%. Even the 16 d³ and d⁵ ions of V to Fe, which have little orbital moment, were all too small in size in HSE06, by 30 to 57%. The 5 d⁷ and d⁸ ions of Co, Ni and Cu, whose orbital term is left out, were all too large, by 15 to 216%. For nuclei other than transition-metal guests' own, the method passed its check against 73 measured couplings of 45 centres: HSE06's median error in a coupling's size was 7%, with 65 within 30%. DD-PBE0's was 7%, r²SCAN's 10% and PBEsol's 19%. HSE06's median error in 16 measured quadrupole couplings' sizes was 8%, and 58 of 71 centres had the point group of their source's model. Signs weren't checked, and many of the measured values were read from abstracts or from others' tables. Another 8 measured centres have no finished calculation.", "known_error": "In tests in HSE06 on a few centres, the largest coupling of the atom with the most spin changed by up to 7% in a cell twice as large (5 centres, in SiC, AlN, Si₃N₄ and HfO₂), by up to 3% with a higher cutoff and finer grids (9 centres), and by under 1% when relaxed further (10). In the first two of those tests, weaker couplings changed by up to 11% and 6%. All of those were at the Γ point. For five more centres in smaller cells of InGaZnO₄, In₂O₃ and ZnO, three of them at a mean-value point, the higher cutoff and finer grids changed none by over 4%. In narrower gaps the spin reaches further, and the errors are larger: for Se⁺ in Si, in PBEsol, 512 sites on a mesh changed the nearest Si's coupling by about 20%, and a weaker one by over a factor of two. Each PAW file was tested on a few small radicals or free ions, against all-electron X2C in PySCF in the same functional, with the coupling's operator by our own code. Each isotope below has VASP's error in a for the worst test with s-like spin, and for the worst with pure p or d spin, whose a comes from polarisation alone, where there was such a test. Those errors are percentages of the all-electron HSE06 value, and a positive one lies on the side away from zero. With p or d spin, much of r²SCAN's and PBEsol's difference from HSE06 in a is this error in the core's treatment, so b and the atoms' spins compare the functionals more fairly. The field gradients weren't tested in that way. Quadrupole couplings of B, Zn, Ga, Ge and In may be somewhat off. Searching 47 defects again, with three times the random moves, found a state that was over 0.1 eV lower at 5 of their 154 stable charges (3%), all in oxides.", "definitions": "Couplings are for H = S·A·I, with the state's whole spin S, and include the sign of the isotope's magnetic moment. The isotropic part a is the contact term. The axial part b is half of the dipolar principal value of largest size, so an axial tensor has a + 2b along its axis and a − b across it. At g = 2, 28.0 MHz splits a line by 1 mT. Vzz is the electric field gradient's principal value of largest size, and η is |Vxx − Vyy|/|Vzz|. In the methods other than HSE06, b and Vzz are from the principal values whose axes lie nearest to HSE06's. An atom's spin is the net spin, in electrons, of all the space that is nearer to it than to any other atom, so a vacancy's is shared among its neighbours. The parts by angular momentum are those within its PAW sphere, which misses much of a diffuse orbital and can take in some of a neighbour's. Places are in Å from the defect's middle. They and the axes are in the Cartesian frame of the primitive cell below. A small v is a vacancy.", "notes": ["Spin lies in the d shell of Cr. Except in high-spin d⁵ and octahedral d³, the missing orbital term can change its couplings by up to a factor of three, or even their sign.", "The quadrupole coupling of Al may be somewhat too small, through its PAW file."], "structure_in_HSE06": {"in_words": "One Cr lies on a 4-fold site of Al, with 4 N at 2.13 to 2.15 Å.", "atoms_as_element_x_y_z_spin": ["Cr 0.00 0.00 0.00 4.22", "N 0.00 0.00 2.13 0.07", "N 0.00 2.00 -0.79 0.07", "N 1.73 -1.01 -0.79 0.07", "N -1.73 -1.00 -0.79 0.07"]}, "spin_on_all_atoms_by_element": {"HSE06": {"Al": 0.36, "Cr": 4.22, "N": 0.42}, "DD-PBE0": {"Al": 0.37, "Cr": 4.21, "N": 0.43}, "r²SCAN": {"Al": 0.39, "Cr": 4.14, "N": 0.48}, "PBEsol": {"Al": 0.46, "Cr": 4.0, "N": 0.54}, "PBEsol on the mesh": {"Al": 0.46, "Cr": 4.01, "N": 0.54}}, "isotopes": {"⁵³Cr": {"I": "3/2", "γ/2π_MHz/T": -2.411, "Q_barn": -0.15, "natural_abundance_percent": 9.501, "tests_on_radicals": {"with pure d spin": {"all_electron_a_in_HSE06_MHz": 62.9, "VASP's_error_percent": {"HSE06": 1, "r²SCAN": 27, "PBEsol": 7}}}}, "²⁷Al": {"I": "5/2", "γ/2π_MHz/T": 11.103, "Q_barn": 0.1466, "natural_abundance_percent": 100.0, "tests_on_radicals": {"with s-like spin": {"all_electron_a_in_HSE06_MHz": 640, "VASP's_error_percent": {"HSE06": -1, "r²SCAN": -5, "PBEsol": 0}}, "with pure p spin": {"all_electron_a_in_HSE06_MHz": -118, "VASP's_error_percent": {"HSE06": 4, "r²SCAN": 11, "PBEsol": -4}}, "VASP's_error_in_b_in_HSE06_percent": 0}}, "¹⁴N": {"I": "1", "γ/2π_MHz/T": 3.078, "Q_barn": 0.02044, "natural_abundance_percent": 99.632, "tests_on_radicals": {"with s-like spin": {"all_electron_a_in_HSE06_MHz": 127, "VASP's_error_percent": {"HSE06": 2, "r²SCAN": 13, "PBEsol": 5}}, "with pure p spin": {"all_electron_a_in_HSE06_MHz": 26.2, "VASP's_error_percent": {"HSE06": 6, "r²SCAN": 67, "PBEsol": 22}}, "VASP's_error_in_b_in_HSE06_percent": 3}}}, "about_the_shells": "No symmetry was imposed on the runs. The approximate point group has those of the crystal's operations that keep the nearby atoms within 0.07 Å (0.2 Å in a flexible network, if its bonds match), and the main spins and their couplings within 15%, in HSE06 or on a mesh if one was run. Spins and tensors are averaged over it, since the supercell and its k-point often have less symmetry than the defect. Where they split like nuclei by more than that, the group found is too low. A shell is the nuclei of one element that lie about as far from the defect's middle and whose principal values match within about 5% of the largest, by symmetry or by chance. Its values are their mean, and its place, neighbours and axis are those of one of them. Only the defect's own atoms, those with the most spin and the most strongly coupled are given, and none that lies nearly as close to the defect's image in the next cell. The values are for one frozen structure, whose spin can be gathered on fewer atoms than ESR finds. A real centre that hops or tunnels between like distortions shows their average, and one on another of the host's sites may differ.", "approximate_point_group": "C3v", "shells": [{"nucleus": "⁵³Cr", "count": 1, "role": "the defect's own and the one with the most spin in HSE06", "place_Å": "0.00 0.00 0.00", "neighbours": "4 N at 2.13 to 2.15 Å", "spin_on_each_atom": {"HSE06": 4.216, "DD-PBE0": 4.205, "r²SCAN": 4.137, "PBEsol": 3.999, "PBEsol on the mesh": 4.008}, "spin_in_its_sphere_in_HSE06": {"s": 0.033, "p": 0.088, "d": 3.848}, "isotropic_a_MHz": {"HSE06": 19.6, "DD-PBE0": 19.8, "r²SCAN": 12.4, "PBEsol": 16.9, "PBEsol on the mesh": 17.0}, "core's_part_of_a_in_HSE06_MHz": 44.3, "axial_b_MHz": {"HSE06": -0.13, "DD-PBE0": -0.13, "r²SCAN": -0.09, "PBEsol": 0.04, "PBEsol on the mesh": 0.03}, "principal_values_in_HSE06_MHz": [19.8, 19.8, 19.4], "axis_of_b_in_HSE06": "0.00 0.00 1.00", "quadrupole_coupling_eQVzz/h_MHz": {"HSE06": 2.67, "DD-PBE0": 2.62, "r²SCAN": 1.63, "PBEsol": 0.86, "PBEsol on the mesh": 1.18}, "η_in_HSE06": 0.0}, {"nucleus": "²⁷Al", "count": 3, "place_Å": "-1.56 -0.90 -2.60", "from_the_nearest_atom_with_the_most_spin_Å": 3.16, "neighbours": "4 N at 1.82 to 1.91 Å", "spin_on_each_atom": {"HSE06": 0.011, "DD-PBE0": 0.012, "r²SCAN": 0.012, "PBEsol": 0.015, "PBEsol on the mesh": 0.015}, "spin_in_its_sphere_in_HSE06": {"s": 0.002, "p": 0.002, "d": 0.003}, "isotropic_a_MHz": {"HSE06": 3.07, "DD-PBE0": 3.12, "r²SCAN": 3.45, "PBEsol": 3.97, "PBEsol on the mesh": 3.73}, "axial_b_MHz": {"HSE06": 0.52, "DD-PBE0": 0.51, "r²SCAN": 0.49, "PBEsol": 0.48, "PBEsol on the mesh": 0.48}, "principal_values_in_HSE06_MHz": [4.1, 2.75, 2.36], "axis_of_b_in_HSE06": "0.40 0.23 0.89", "quadrupole_coupling_eQVzz/h_MHz": {"HSE06": -5.8, "DD-PBE0": -5.79, "r²SCAN": -5.5, "PBEsol": -5.43, "PBEsol on the mesh": -5.47}, "η_in_HSE06": 0.05}, {"nucleus": "²⁷Al", "count": 1, "place_Å": "0.00 0.00 -5.10", "from_the_nearest_atom_with_the_most_spin_Å": 5.1, "neighbours": "4 N at 1.88 to 1.89 Å", "spin_on_each_atom": {"HSE06": 0.004, "DD-PBE0": 0.004, "r²SCAN": 0.004, "PBEsol": 0.005, "PBEsol on the mesh": 0.005}, "spin_in_its_sphere_in_HSE06": {"s": 0.001, "p": 0.002}, "isotropic_a_MHz": {"HSE06": 2.56, "DD-PBE0": 2.59, "r²SCAN": 2.83, "PBEsol": 3.19, "PBEsol on the mesh": 3.44}, "axial_b_MHz": {"HSE06": 0.27, "DD-PBE0": 0.27, "r²SCAN": 0.28, "PBEsol": 0.28, "PBEsol on the mesh": 0.28}, "principal_values_in_HSE06_MHz": [3.09, 2.29, 2.29], "axis_of_b_in_HSE06": "0.00 0.00 1.00", "quadrupole_coupling_eQVzz/h_MHz": {"HSE06": -0.61, "DD-PBE0": -0.61, "r²SCAN": -0.49, "PBEsol": -0.54, "PBEsol on the mesh": -0.6}}, {"nucleus": "²⁷Al", "count": 6, "place_Å": "1.54 2.67 -0.11", "from_the_nearest_atom_with_the_most_spin_Å": 3.09, "neighbours": "4 N at 1.81 to 1.92 Å", "spin_on_each_atom": {"HSE06": 0.034, "DD-PBE0": 0.034, "r²SCAN": 0.035, "PBEsol": 0.04, "PBEsol on the mesh": 0.04}, "spin_in_its_sphere_in_HSE06": {"s": 0.001, "p": 0.004, "d": 0.005}, "isotropic_a_MHz": {"HSE06": 1.87, "DD-PBE0": 1.91, "r²SCAN": 2.17, "PBEsol": 2.89, "PBEsol on the mesh": 2.83}, "axial_b_MHz": {"HSE06": 0.57, "DD-PBE0": 0.57, "r²SCAN": 0.55, "PBEsol": 0.57, "PBEsol on the mesh": 0.57}, "principal_values_in_HSE06_MHz": [3.01, 1.55, 1.06], "axis_of_b_in_HSE06": "0.40 0.91 -0.11", "quadrupole_coupling_eQVzz/h_MHz": {"HSE06": -7.32, "DD-PBE0": -7.31, "r²SCAN": -6.98, "PBEsol": -6.86, "PBEsol on the mesh": -6.83}, "η_in_HSE06": 0.2}, {"nucleus": "²⁷Al", "count": 3, "place_Å": "1.55 -0.91 2.40", "from_the_nearest_atom_with_the_most_spin_Å": 3.0, "neighbours": "4 N at 1.82 to 1.92 Å", "spin_on_each_atom": {"HSE06": 0.026, "DD-PBE0": 0.027, "r²SCAN": 0.026, "PBEsol": 0.032, "PBEsol on the mesh": 0.032}, "spin_in_its_sphere_in_HSE06": {"s": 0.001, "p": 0.003, "d": 0.004}, "isotropic_a_MHz": {"HSE06": 1.72, "DD-PBE0": 1.76, "r²SCAN": 2.15, "PBEsol": 2.61, "PBEsol on the mesh": 2.22}, "axial_b_MHz": {"HSE06": 0.54, "DD-PBE0": 0.54, "r²SCAN": 0.52, "PBEsol": 0.52, "PBEsol on the mesh": 0.52}, "principal_values_in_HSE06_MHz": [2.8, 1.46, 0.89], "axis_of_b_in_HSE06": "0.47 -0.27 0.84", "quadrupole_coupling_eQVzz/h_MHz": {"HSE06": -6.63, "DD-PBE0": -6.62, "r²SCAN": -6.32, "PBEsol": -6.19, "PBEsol on the mesh": -6.19}, "η_in_HSE06": 0.51}, {"nucleus": "¹⁴N", "count": 1, "place_Å": "0.00 -0.01 -3.22", "from_the_nearest_atom_with_the_most_spin_Å": 3.22, "neighbours": "4 Al at 1.88 to 1.90 Å", "spin_on_each_atom": {"HSE06": 0.021, "DD-PBE0": 0.021, "r²SCAN": 0.021, "PBEsol": 0.023, "PBEsol on the mesh": 0.023}, "spin_in_its_sphere_in_HSE06": {"s": 0.003, "p": 0.008}, "isotropic_a_MHz": {"HSE06": 1.84, "DD-PBE0": 1.86, "r²SCAN": 2.0, "PBEsol": 2.06, "PBEsol on the mesh": 2.24}, "core's_part_of_a_in_HSE06_MHz": -0.09, "axial_b_MHz": {"HSE06": 0.26, "DD-PBE0": 0.26, "r²SCAN": 0.27, "PBEsol": 0.26, "PBEsol on the mesh": 0.27}, "principal_values_in_HSE06_MHz": [2.37, 1.58, 1.58], "axis_of_b_in_HSE06": "0.00 0.00 1.00", "quadrupole_coupling_eQVzz/h_MHz": {"HSE06": -0.14, "DD-PBE0": -0.14, "r²SCAN": -0.12, "PBEsol": -0.12, "PBEsol on the mesh": -0.15}, "η_in_HSE06": 0.0}, {"nucleus": "¹⁴N", "count": 1, "place_Å": "0.00 0.00 2.13", "from_the_nearest_atom_with_the_most_spin_Å": 2.13, "neighbours": "3 Al at 1.82 Å and 1 Cr at 2.13 Å", "spin_on_each_atom": {"HSE06": 0.065, "DD-PBE0": 0.066, "r²SCAN": 0.071, "PBEsol": 0.08, "PBEsol on the mesh": 0.082}, "spin_in_its_sphere_in_HSE06": {"s": -0.003, "p": -0.008}, "isotropic_a_MHz": {"HSE06": -1.46, "DD-PBE0": -1.43, "r²SCAN": -0.63, "PBEsol": -1.27, "PBEsol on the mesh": -1.18}, "core's_part_of_a_in_HSE06_MHz": 0.04, "axial_b_MHz": {"HSE06": -0.27, "DD-PBE0": -0.26, "r²SCAN": -0.25, "PBEsol": -0.19, "PBEsol on the mesh": -0.19}, "principal_values_in_HSE06_MHz": [-1.98, -1.19, -1.19], "axis_of_b_in_HSE06": "0.00 0.00 1.00", "quadrupole_coupling_eQVzz/h_MHz": {"HSE06": 0.07, "DD-PBE0": 0.07, "r²SCAN": 0.12, "PBEsol": 0.21, "PBEsol on the mesh": 0.17}}, {"nucleus": "²⁷Al", "count": 6, "place_Å": "1.55 4.48 2.37", "from_the_nearest_atom_with_the_most_spin_Å": 5.3, "neighbours": "4 N at 1.87 to 1.90 Å", "spin_on_each_atom": {"HSE06": 0.002, "DD-PBE0": 0.002, "r²SCAN": 0.003, "PBEsol": 0.003, "PBEsol on the mesh": 0.003}, "spin_in_its_sphere_in_HSE06": {"s": 0.001, "p": 0.001}, "isotropic_a_MHz": {"HSE06": 1.3, "DD-PBE0": 1.33, "r²SCAN": 1.7, "PBEsol": 1.94, "PBEsol on the mesh": 1.51}, "axial_b_MHz": {"HSE06": 0.17, "DD-PBE0": 0.17, "r²SCAN": 0.18, "PBEsol": 0.17, "PBEsol on the mesh": 0.17}, "principal_values_in_HSE06_MHz": [1.64, 1.14, 1.12], "axis_of_b_in_HSE06": "0.17 0.92 0.36", "quadrupole_coupling_eQVzz/h_MHz": {"HSE06": 2.18, "DD-PBE0": 2.18, "r²SCAN": 2.15, "PBEsol": 2.11, "PBEsol on the mesh": 2.09}, "η_in_HSE06": 0.8}], "agreement_between_methods": {"about": "Each is against HSE06. The overlap is 1 − Σ|s − s′|/Σ(|s| + |s′|) over all atoms, and is 1 where their spins are the same. The counts and the mean are over the shells above that have a principal value of 5 MHz or more in HSE06, and the mean is of the changes' sizes, in the principal value whose axis lies nearest to that of HSE06's largest. DD-PBE0 has nearly HSE06's share of exact exchange in this host, so their agreement is little test.", "DD-PBE0": {"overlap_of_the_atoms'_spins": 1.0, "shells_with_the_same_sign_of_a": "1 of 1", "mean_change_in_the_largest_principal_value_percent": 1}, "r²SCAN": {"overlap_of_the_atoms'_spins": 0.98, "shells_with_the_same_sign_of_a": "1 of 1", "mean_change_in_the_largest_principal_value_percent": 37}, "PBEsol": {"overlap_of_the_atoms'_spins": 0.96, "shells_with_the_same_sign_of_a": "1 of 1", "mean_change_in_the_largest_principal_value_percent": 15}}, "host_crystal": {"space_group": "P6_3mc", "primitive_cell_Å": ["3.1071 0.0000 0.0000", "-1.5536 2.6908 0.0000", "0.0000 0.0000 4.9789"], "supercell_matrix": [[-4, 0, 0], [1, -2, 2], [2, 5, 0]], "nearest_image_Å": 12.4}, "run_times": ["a rough start in PBEsol or PBEsol+U, an HSE06 relaxation, and the couplings in HSE06 and then in the three other methods, and in PBEsol on a mesh, in VASP (160 atoms): 3,000 s on 16 vCPUs (AMD EPYC)."]}